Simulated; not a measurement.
{"formula": "Mn2VI6", "space_group": "C2/m", "property": "one free layer's structure and bands, and the energy to peel it off the crystal", "method": {"name": "r²SCAN+U+rVV10 (U = 1.7 eV on Mn and 1 eV on V), with HSE06 for the gap that is marked so", "program": "dft", "known_error": "Layers with moments or a Hubbard U are all but untested against measurement, and in our tests of r²SCAN+rVV10 on others its exfoliation energies lay within the wide scatter of measurements for three crystals and 35% under the one measurement for a fourth, the gaps of 11 monolayers were on average a fifth narrower than tunnelling spectra give on a substrate (which itself narrows them), and the ionisation energies of three dichalcogenides were within 0.15 eV of the usual values on a substrate, so that with the narrow gaps their affinities came out 0.4 to 0.6 eV too large, while wide-gap BN's ionisation energy was 1.5 eV too small. Those tests were all without HSE06."}, "notes": ["Here k is in the reciprocal vectors of the layer's cell.", "The layer's gap and levels depend on the Hubbard U, and on the program: in our tests on three such layers, two programs' gaps differed by 0.03 to 0.5 eV.", "The layer's other figures leave out spin–orbit coupling.", "The free layer keeps the order of spins that it has within the crystal, though the crystal as a whole is antiferromagnetic, and no other was tried.", "The shortest contact between the crystal's layers is I–I.", "The layer was relaxed with about 14 Å of vacuum between its images, keeping its symmetry, and wasn't tested for distortions or unstable vibrations. Its cell is converged to about 0.3% by its stress, with any steps made between relaxations in fixed cells.", "The space group and the ground state are the bulk crystal's, as are the sizes of the errors in the later notes, though their warnings about the method hold for the layer too.", "The remaining notes are on the crystal's structure and ground state.", "In our tests on five chlorides and bromides, the gap in r²SCAN with a U was up to 1.5 eV too narrow.", "r²SCAN+U+rVV10 can choose the wrong magnetic order, or give one to a crystal that really has none."], "caution": "Some of these results are doubtful; see the notes after them.", "values": {"exfoliation_energy_meV_per_Å2": 13.0, "exfoliation_energy_meV_per_atom": 64, "layer_band_gap_eV": 2.56, "layer_gap_is_direct": false, "layer_least_direct_gap_within_one_spin_eV": 2.96, "layer_valence_top_at": "Γ", "layer_conduction_bottom_at": "k = (0, 0.5)", "layer_band_gap_hse06_eV": 3.07, "layer_band_gap_with_spin_orbit_eV": 2.49, "layer_ionisation_energy_eV": 5.77, "layer_electron_affinity_eV": 3.22, "layer_magnetic_order": "ferromagnetic", "layer_net_moment_μB_per_formula_unit": 13.0, "layer_thickness_between_outermost_nuclei_Å": 3.36, "layer_strain_when_freed_percent": 0.0, "layer_spacing_in_the_crystal_Å": 6.83, "shortest_contact_between_layers_Å": 4.23}, "structure": {"free_layer": {"layer_group_in_its_standard_setting": "c2/m11", "cell": {"a": 4.13, "b": 10.918, "gamma": 100.9}, "columns": ["element", "x", "y", "height_Å", "moment_within_its_sphere_μB"], "atoms": [["Mn", 0.3334, 0.6668, -0.001, 4.64], ["Mn", 0.6666, 0.3332, 0.001, 4.64], ["V", 0.0, 0.0, 0.0, 2.71], ["I", 0.2224, 0.4448, -1.682, 0.06], ["I", 0.8906, 0.7812, -1.649, 0.03], ["I", 0.5541, 0.1081, -1.625, 0.0], ["I", 0.4459, 0.8919, 1.625, 0.0], ["I", 0.1094, 0.2188, 1.649, 0.03], ["I", 0.7776, 0.5552, 1.682, 0.06]], "relaxed_in": "r²SCAN+U+rVV10 (U = 1.7 eV on Mn and 1 eV on V)"}, "bulk_crystal": {"cell": {"a": 18.102, "b": 4.13, "c": 8.343, "beta": 104.02}, "sites": [["Mn", "4i", 0.3332, 0, 0.667], ["V", "2a", 0, 0, 0], ["I", "4i", 0.1633, 0, 0.0853], ["I", "4i", 0.1675, 0, 0.5802], ["I", "4i", 0.4988, 0, 0.7603]], "relaxed_in": "r²SCAN+U+rVV10 (U = 1.7 eV on Mn and 1 eV on V)", "starting_structure": "a calculated one from the Alexandria database"}}, "ground_state": {"method": "r²SCAN+U+rVV10", "program": "dft", "energy_above_hull_meV_per_atom": 0, "magnetic_order": "antiferromagnetic"}, "notes_on_the_results": {"notes": ["The edges of the layer's gap belong to opposite spins.", "Where the edges lie is less sure than the gap, since other valleys may come close.", "In HSE06, by the DFT code, at the same positions and without spin–orbit coupling, the layer's gap is 3.07 eV. The crystal's gap in HSE06 is 3.05 eV.", "In the DFT code's r²SCAN+U+rVV10, the layer's gap is 2.49 eV with spin–orbit coupling and 2.56 eV without. The run with the coupling was started with the spins along the layer's normal."]}, "run_times": {"this_property": ["r²SCAN+U+rVV10 single point, 7 runs (18 atoms, 36 k-points, spin-polarised): 17 to 62 s each on 16 vCPUs, summing to 4.5 min.", "r²SCAN+U+rVV10 single point, 2 runs (9 atoms, 18 k-points, spin-polarised, cell with vacuum): 24 to 41 s each on 4 vCPUs.", "r²SCAN+U+rVV10 relaxation in a fixed cell, 3 runs (9 atoms, 18 k-points, spin-polarised, cell with vacuum): from 13 s to 21 s (both of those: 4 steps) on 16 vCPUs (Intel Xeon), summing to 50 s.", "r²SCAN+U+rVV10 single point with band energies, 5 runs (9 atoms, spin-polarised, cell with vacuum): from 9 s (10 k-points, bands at 14 k-points) to 36 s (18 k-points, bands at 38 k-points) on 16 vCPUs, summing to 96 s.", "HSE06 single point with band energies, 2 runs (spin-polarised): 29 s (18 atoms, 24 k-points, bands at 1 k-point) and 81 s (9 atoms, 10 k-points, bands at 6 k-points, cell with vacuum) on 32 vCPUs (AMD EPYC).", "r²SCAN+U+rVV10+SOC single point with band energies (9 atoms, 10 k-points, bands at 14 k-points, cell with vacuum): 23 s on 16 vCPUs (AMD EPYC).", "Together these used 3.0 vCPU-hours."]}}